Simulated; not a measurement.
{"formula": "CaCu2F12", "space_group": "P-4m2", "property": "electric field gradients and quadrupole couplings", "method": {"name": "r²SCAN+rVV10", "program": "dft", "known_error": "In our tests on 74 crystals, 83 quadrupole couplings of various elements lay typically 10% from the measured ones, and within 25% four times in five, though small ones can be far off."}, "notes": ["The gradients are for atoms at rest. Vzz is the tensor's principal value of largest size. A coupling is the size of eQVzz/h, for the isotope's tabulated quadrupole moment Q (Stone, IAEA, INDC(NDS)-0833, 2021). A site's number counts its element's sites in the structure's order.", "The remaining notes are on the crystal's structure and ground state.", "In our tests on oxides and fluorides of Cu or Ag that is beyond divalent, the gap in r²SCAN+rVV10 was typically 45 to 65% narrower than HSE06's, which may itself be too wide."], "values": {"sites": {"Ca": {"Vzz_1e21_V_per_m2": -0.37, "asymmetry": 0.0, "isotope": "43Ca", "quadrupole_coupling_size_MHz": 0.362, "highest_NQR_line_MHz": 0.077}, "Cu": {"Vzz_1e21_V_per_m2": 1.05, "asymmetry": 0.31, "Vzz_axis": "at right angles to c", "isotope": "63Cu", "quadrupole_coupling_size_MHz": 5.58, "highest_NQR_line_MHz": 2.83}, "F1": {"Vzz_1e21_V_per_m2": 35.2, "asymmetry": 0.01}, "F2": {"Vzz_1e21_V_per_m2": 27.6, "asymmetry": 0.19}, "F3": {"Vzz_1e21_V_per_m2": 29.8, "asymmetry": 0.14}}}, "structure": {"cell": {"a": 5.681, "c": 6.094}, "sites": [["Ca", "1a", 0, 0, 0], ["Cu", "2g", 0, 0.5, 0.2513], ["F", "2g", 0, 0.5, 0.5362], ["F", "2g", 0, 0.5, 0.9607], ["F", "8l", 0.211, 0.2721, 0.2427]], "relaxed_in": "r²SCAN+rVV10", "starting_structure": "a guess, made by putting other elements into another crystal's structure, and relaxing or resizing it with learned potentials"}, "ground_state": {"method": "r²SCAN+rVV10", "program": "dft", "energy_above_hull_meV_per_atom": 150, "magnetic_order": "none"}, "notes_on_the_results": {"notes": ["By Löwdin's projections, Cu's d orbitals hold 8.63 electrons, and dxy + dx²−y² − (dxz + dyz)/2 − dz² is +0.03, with z along the axis of Vzz. These counts move charge from anions to cations, so they compare only between sites with like neighbours, and to about 0.03 electron. A positive imbalance makes Vzz more positive, but uneven p orbitals, which aren't counted, often outweigh it."]}, "run_times": {"this_property": ["r²SCAN+rVV10 single point with electric field gradients (15 atoms, 192 k-points): 22 s on 4 vCPUs (AMD EPYC).", "r²SCAN+rVV10 single point (15 atoms, 192 k-points): 27 s on 4 vCPUs (AMD EPYC).", "Together these used 3.3 vCPU-minutes."]}}